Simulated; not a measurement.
{"formula": "Ag2CdSnSe2S2", "space_group": "C2", "property": "dielectric response", "method": {"name": "r²SCAN perturbation theory for the field, and r²SCAN+rVV10 finite displacements for the vibrations, at 0 K", "program": "dft"}, "notes": ["In our tests on crystals that have gaps under 1.5 eV and no Pb or Bi, the electronic permittivity was up to 40% off.", "The indices and the reflectance, at normal incidence, hold well below the gap and above the vibrations, and the polarisability is by Clausius and Mossotti's relation. A single permittivity is a mean over directions, and the single index and the reflectance follow from the mean electronic permittivity. The principal indices are listed lowest first, and the birefringence is their spread.", "Tensors have x along a and y in the plane of a and b, and a Born tensor is that of the atom at its site's listed position, with a row for each direction of the field.", "The listed frequencies are harmonic, at Γ and transverse, with each degenerate set given once. Stability away from Γ wasn't calculated.", "The static permittivity is for a cell that keeps its shape, so it leaves out any part from a piezoelectric strain.", "The values leave out spin–orbit coupling.", "The remaining notes are on the crystal's structure and ground state.", "r²SCAN+rVV10 puts Cu's and Ag's filled d levels too high, so such a compound's gap is typically 0.6 to 1.1 eV too narrow, and can close."], "caution": "Some of these results are doubtful; see the notes after them.", "structure": {"cell": {"a": 13.42, "b": 5.813, "c": 5.84, "beta": 115.35}, "sites": [["Ag", "4c", 0.2498, 0, 0.2867], ["Cd", "2a", 0, 0.5089, 0], ["Sn", "2b", 0, 0.0143, 0.5], ["Se", "4c", 0.1295, 0.7674, 0.867], ["S", "4c", 0.1168, 0.2491, 0.372]], "relaxed_in": "r²SCAN+rVV10", "starting_structure": "a calculated one from the Open Quantum Materials Database"}, "values": {"static_permittivity": 11.0, "electronic_permittivity": 7.97, "ionic_permittivity": 3.06, "refractive_index": 2.82, "principal_refractive_indices": [2.791, 2.814, 2.863], "birefringence": 0.071, "reflectance_below_the_gap": 0.227, "electronic_polarisability_Å3_per_formula_unit": 34.3, "static_permittivity_tensor": [[10.3, 0, -0.4], [0, 11.6, 0], [-0.4, 0, 11.2]], "electronic_permittivity_tensor": [[7.94, 0, 0.19], [0, 7.92, 0], [0.19, 0, 8.04]], "born_charges_e": [{"site": "Ag", "mean": 1.2, "tensor": [[1.21, 0.13, 0.04], [-0.03, 1.16, 0.11], [0.01, -0.07, 1.23]]}, {"site": "Cd", "mean": 2.32, "tensor": [[1.92, 0, -0.32], [0, 2.61, 0], [-0.42, 0, 2.42]]}, {"site": "Sn", "mean": 3.03, "tensor": [[2.96, 0, -0.17], [0, 3.05, 0], [0.04, 0, 3.08]]}, {"site": "Se", "mean": -1.8, "tensor": [[-1.57, -0.15, -0.06], [-0.19, -1.79, 0.63], [-0.01, 0.72, -2.03]]}, {"site": "S", "mean": -2.08, "tensor": [[-2.08, -0.53, 0.27], [-0.52, -2.21, 0.63], [0.19, 0.53, -1.95]]}], "infrared_active_frequencies_cm-1": [26, 26, 38, 54, 56, 61, 105, 119, 131, 149, 149, 168, 176, 209, 215, 231, 246, 259, 264, 322, 332], "permittivity_that_each_adds": [0.02, 0.01, 0.15, 0.07, 0.01, 0.01, 0.18, 0.15, 0.22, 0.35, 0.14, 0.08, 0.31, 0.1, 0.23, 0.17, 0.09, 0.23, 0.09, 0.18, 0.25], "other_optical_frequencies_cm-1": [], "highest_polar_longitudinal_frequency_cm-1": 349}, "ground_state": {"method": "r²SCAN+rVV10", "program": "dft", "energy_above_hull_meV_per_atom": 20, "magnetic_order": "none"}, "notes_on_the_results": {"notes": ["The least direct gap is only 0.40 eV in r²SCAN, whose gaps are usually too narrow, so the electronic permittivity and the figures that follow from it may be too large. In our tests r²SCAN's ε∞ was 7% above measurement in GaAs, but 29% in Cu₂O, whose band edge has d states.", "Of the 3.06 that the ions add to the mean permittivity, 0.35 comes from the vibration at 149 cm⁻¹ (kinetic energy 70% Se and 20% Ag), 0.31 from that at 176 cm⁻¹ (61% Se and 30% Cd) and 0.25 from that at 332 cm⁻¹ (80% S and 19% Sn). The lowest vibration that adds 0.1 or more is at 38 cm⁻¹ (75% Ag and 11% S), and adds 0.15. The polar vibrations' mean frequency, weighted by what each adds and taken over inverse squares, is 116 cm⁻¹. That leaves out those under 38 cm⁻¹, which together add only 0.03.", "The lowest optical vibration's kinetic energy is 52% Ag, 21% Cd and 17% Se, and the highest one's 80% S and 19% Sn."], "on_the_method": {"known_error": "In our tests against measurements, in r²SCAN, electronic permittivities over 5, in transition metals' compounds, were typically 16% too high (12 crystals), and static ones under 20 in those compounds were 13% off (10, mostly measured at room temperature)."}}, "run_times": {"this_property": ["r²SCAN+rVV10 finite-difference Γ-point phonons with their ground state (8 atoms, 200 k-points): 5.4 min on 16 vCPUs (AMD EPYC).", "r²SCAN DFPT permittivity and Born charges with their ground state (8 atoms, 200 k-points, further k-points of its own for the field's response): 8 s on one H100 GPU.", "Together these used 87 vCPU-minutes and 8 s of an H100."]}}